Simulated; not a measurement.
{"reaction": "Ti(NMe2)(OH)3 → Ti(OH)3 + NMe2", "what": "Loss of NMe2 from (dimethylamido)trihydroxotitanium as a radical, in the gas", "ligands": {"NMe2": "dimethylamido", "OH": "hydroxo"}, "about": "Each species is calculated as one uncharged molecule in vacuum, in its lowest form found, whatever its form in a real solid, liquid or vapour. Molecules are chosen to fill series, and some have never been made.", "series": ["Loss of NMe2 from M(NMe2)(OH)3 as a radical, in the gas", "Loss of X from Ti(OH)3X as a radical, in the gas", "Loss of NMe2 from Ti(NMe2)Z3 as a radical, in the gas", "Loss of NMe2 from Ti(NMe2)ₙ(OH)₄₋ₙ as a radical, in the gas"], "method": {"program": "The DFT code, in Gaussian basis sets, with all electrons and scalar relativity (X2C).", "structures": "Shapes, conformers and spins were searched with the learned potential OrbMol-v2. The lowest few of each spin were then relaxed in PBE0-D3(BJ), which also gave the harmonic vibrations. That used x2c-TZVPPall on C and H, and the energies' basis on other atoms.", "energies": "Single points on those structures, each with a search for lower electronic states, in x2c-TZVPPall (quadruple zeta from K on) with added diffuse functions, and with no counterpoise correction. Open shells are unrestricted, and so is a singlet where that lowers it. Each species has the spin that is lowest in ωB97M-V, which is the main method. ωB97M(2) is a double hybrid. Its second-order term can fail badly for a partly filled d shell, above all in the first row.", "CCSD(T)": "On restricted Hartree–Fock orbitals, in x2c-TZVPPall, plus MP2's change on going to x2c-QZVPPall with added diffuse functions. Hf to Hg instead have cc-pwCVTZ-PP and cc-pwCVQZ-PP, with core potentials. The valence is correlated, with any shells just under it, and the rest is frozen. It isn't extrapolated to a complete basis.", "thermal_terms": "An ideal gas at 1 bar, of rigid rotors with PBE0-D3(BJ)'s unscaled harmonic vibrations. The entropy of modes under about 100 cm⁻¹ is damped by Grimme's formula. Only one conformer counts, so entropies and free energies of floppy molecules are rough. All the methods share these terms, and the spin–orbit shift.", "charges_and_bond_orders": "Intrinsic charges and spin populations come from the DFT code's own form of intrinsic atomic orbitals, and bond orders are Wiberg–Mayer indices in similar orbitals.", "spin_orbit_coupling": "Only degenerate radicals' first-order lowering is counted, from their PBE0 orbitals, or for a free atom from the DFT code's built-in PBE atom."}, "check_against_measurements": "This reaction counts as unchecked, as the check had too few cases like it. On 30 measured transition metals' bond enthalpies (nearly all to F, Cl or methyl, and none of them to Zr or Hf), ωB97M-V is off by a mean of 18 kJ/mol (4.8%), and passes the marks that were set beforehand.", "check_of_the_search": "Of 139 random reactions that were searched again, with 2.5 times the effort and other random starts, 0 of 263 species and 2 of 32 saddles came out over 4 kJ/mol lower. The largest fall in a barrier was 41 kJ/mol (13%). The reaction enthalpies moved by a mean of 0.1 kJ/mol (0.04%). That leaves out 1 whose repeat hadn't ended.", "doubts": ["Some of these results are doubtful; see the notes after them."], "products_less_reactants": {"enthalpy_at_298_K_kJ_per_mol": {"ωB97M-V": 277.7, "PBE0-D3(BJ)": 282.9, "r²SCAN-D4": 298.6, "ωB97M(2)": 298.9, "CCSD(T)": 306.4}, "agreement": "The 5 values agree on its sign. They span 29 kJ/mol, or 10% of ωB97M-V's.", "its_parts_kJ_per_mol": {"ωB97M-V electronic energy": 289.6, "spin–orbit shift": 0.0, "PBE0-D3(BJ) zero-point energy": -14.7, "heating to 298 K": 2.8}, "PBE0-D3(BJ)_entropy_at_298_K_J_per_mol_K": 178, "ωB97M-V_Gibbs_energy_at_1_bar_kJ_per_mol": {"298 K": 225, "500 K": 188, "700 K": 152}, "D3(BJ)_dispersion's_part_of_PBE0's_value_kJ_per_mol": 13.3}, "the_broken_bond_in_PBE0-D3(BJ)": {"ligand": "NMe2", "distances_Å": {"Ti–N": 1.874}, "bond_order": 1.04, "relaxed_force_constant_N_per_m": 344, "ligand's_intrinsic_charge_e": -0.26, "ligand's_Bader_charge_e": -0.46, "electronic_energy_to_part_the_unrelaxed_fragments_kJ_per_mol": 338, "their_relaxation_afterwards_kJ_per_mol": {"the rest": -42, "the ligand": -1}}, "ceilings_on_the_rate": {"method": "A rough ceiling, as no path was searched: the equilibrium constant, times the rate at which the two products would rejoin if every collision of hard spheres 5 Å across did so, and at most kT/h. A barrier to rejoining, a change of spin or the need to line up makes the real rate lower, perhaps by powers of ten. It's the forward rate alone, in the high-pressure limit, so a small molecule at a reactor's pressure can be far slower, and a surface far faster. The rates aren't checked against measurements, and an error of 10 kJ/mol changes one 8-fold at 300 °C. The methods share their entropies, whose error can be tenfold too, and isn't in the spread.", "200 °C": {"log10_of_the_rate_per_s": {"ωB97M-V": -11.5, "PBE0-D3(BJ)": -12.0, "r²SCAN-D4": -13.8, "ωB97M(2)": -13.8, "CCSD(T)": -14.6}, "spread_across_methods_in_powers_of_ten": 3.2, "in_ωB97M-V": {"set_by": "the products' parting", "ΔH_kJ_per_mol": 277, "log10_of_the_prefactor_of_exp(−ΔH/RT)_per_s": 19.1}}, "300 °C": {"log10_of_the_rate_per_s": {"ωB97M-V": -6.2, "PBE0-D3(BJ)": -6.6, "r²SCAN-D4": -8.1, "ωB97M(2)": -8.1, "CCSD(T)": -8.8}, "spread_across_methods_in_powers_of_ten": 2.6, "in_ωB97M-V": {"set_by": "the products' parting", "ΔH_kJ_per_mol": 276, "log10_of_the_prefactor_of_exp(−ΔH/RT)_per_s": 19.0}}, "400 °C": {"log10_of_the_rate_per_s": {"ωB97M-V": -2.4, "PBE0-D3(BJ)": -2.8, "r²SCAN-D4": -4.1, "ωB97M(2)": -4.1, "CCSD(T)": -4.7}, "spread_across_methods_in_powers_of_ten": 2.2, "in_ωB97M-V": {"set_by": "the products' parting", "ΔH_kJ_per_mol": 274, "log10_of_the_prefactor_of_exp(−ΔH/RT)_per_s": 18.9}}}, "species": [{"species": "Ti(NMe2)(OH)3", "name": "(dimethylamido)trihydroxotitanium", "formula": "C2H9NO3Ti", "spin": "singlet", "starts_relaxed": {"by the learned potential": 32, "by DFT, until clearly higher": 3}, "in_PBE0-D3(BJ)": {"bonds_to_the_centre": [{"ligand": "NMe2", "count": 1, "distances_Å": {"Ti–N": 1.874}, "bond_order": 1.04, "relaxed_force_constant_N_per_m": 344, "ligand's_intrinsic_charge_e": -0.26}, {"ligand": "OH", "count": 3, "distances_Å": {"Ti–O": 1.816}, "bond_order": 0.95, "relaxed_force_constant_N_per_m": 335, "ligand's_intrinsic_charge_e": -0.42}], "angles_degrees": {"N–Ti–O": [107, 108, 110], "O–Ti–O": [109, 114]}, "centre's_charge_e": {"intrinsic": 1.51, "Bader": 2.29}, "dipole_moment_D": 1.4, "highest_filled_level_eV": -6.5, "orbital_gap_eV": 5.59, "zero_point_energy_kJ_per_mol": 316.4, "entropy_at_298_K_J_per_mol_K": 442, "strongest_harmonic_infrared_bands_[cm⁻¹,km/mol]": [[463, 251], [708, 195], [754, 207], [765, 223], [3951, 466]], "atoms_Å": "Ti 0.000 0.000 0.000; C -1.068 2.642 0.625; N -1.277 1.371 -0.022; C -2.546 1.277 -0.700; H -0.111 2.657 1.147; H -1.075 3.467 -0.101; H -1.857 2.845 1.362; H -3.377 1.453 -0.005; H -2.679 0.286 -1.135; H -2.626 2.019 -1.506; O 1.124 0.186 -1.414; H 1.085 0.798 -2.146; O 0.959 0.172 1.529; H 1.008 -0.392 2.299; O -0.886 -1.570 -0.143; H -0.718 -2.315 -0.720"}}, {"species": "Ti(OH)3", "name": "trihydroxotitanium", "formula": "H3O3Ti", "spin": "doublet", "⟨S²⟩_in_ωB97M-V": 0.752, "starts_relaxed": {"by the learned potential": 32, "by DFT, until clearly higher": 5}, "in_PBE0-D3(BJ)": {"bonds_to_the_centre": [{"ligand": "OH", "count": 3, "distances_Å": {"Ti–O": 1.805}, "bond_order": 0.97, "relaxed_force_constant_N_per_m": 327, "ligand's_intrinsic_charge_e": -0.44}], "angles_degrees": {"O–Ti–O": [120]}, "centre's_charge_e": {"intrinsic": 1.33, "Bader": 1.96}, "centre's_intrinsic_spin_population": 1.06, "dipole_moment_D": 0.0, "highest_filled_level_eV": -5.59, "orbital_gap_eV": 4.48, "zero_point_energy_kJ_per_mol": 99.0, "entropy_at_298_K_J_per_mol_K": 341, "strongest_harmonic_infrared_bands_[cm⁻¹,km/mol]": [[166, 58], [309, 401], [364, 291], [780, 557], [3991, 558]], "atoms_Å": "Ti 0.000 0.000 0.000; O 1.693 -0.180 -0.600; H 2.477 -0.719 -0.643; O -0.939 1.493 -0.384; H -0.957 2.343 -0.814; O -0.753 -1.312 0.984; H -1.520 -1.622 1.456"}}, {"species": "NMe2", "name": "dimethylaminyl radical", "formula": "C2H6N", "smiles": "C[N]C", "spin": "doublet", "⟨S²⟩_in_ωB97M-V": 0.754}], "notes_on_the_results": {"doubts": ["ωB97M-V's reaction energy is 29 kJ/mol below CCSD(T)'s 318 (both electronic), so the main value is unsure."]}, "run_times": ["search over shapes, conformers and spins, with the learned potential OrbMol-v2, 3 runs (7 to 16 atoms): 11 to 112 s each on 4 vCPUs (AMD EPYC).", "PBE0-D3(BJ) relaxations and vibrations, in the DFT code (16 atoms): 332 s on 8 vCPUs (AMD EPYC).", "single points in four functionals, with PBE0's charges and bond orders, in the DFT code (16 atoms): 126 s on 8 vCPUs (AMD EPYC).", "PBE0-D3(BJ) relaxations and vibrations, in the DFT code, 2 runs (7 to 9 atoms): 16 to 514 s each on 4 vCPUs (AMD EPYC).", "single points in four functionals, with PBE0's charges and bond orders, in the DFT code, 2 runs (7 to 9 atoms): 31 to 103 s each on 4 vCPUs (AMD EPYC).", "CCSD(T) in a triple-zeta basis, and MP2 in a quadruple-zeta one, in the DFT code (16 atoms): 294 s on 16 vCPUs (Intel Xeon).", "CCSD(T) in a triple-zeta basis, and MP2 in a quadruple-zeta one, in the DFT code, 2 runs (7 to 9 atoms): 28 to 132 s each on 8 vCPUs (AMD EPYC).", "PBE0-D3(BJ) single points of the two unrelaxed fragments, in the DFT code (7 atoms): 14 s on 4 vCPUs (AMD EPYC)."]}